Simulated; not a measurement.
{"formula": "AlPSe3S", "space_group": "P1", "property": "surface energy and band edges", "of": {"face": "(-1 1 1)", "terminations": ["S (out of SeS), with Se at 0.09 Å and AlP at 0.73 Å beneath it as cut", "Se (out of SeS), with Se at 0.13 Å beneath it as cut"]}, "method": {"name": "r²SCAN+rVV10 on a slab", "program": "dft"}, "notes": ["The cut shares one plane's atoms unevenly between the two sides, and a face that ends in a whole plane can have very different values.", "The cut breaks 2.0 Al–Se (2.40 Å) and 2.0 P–Se (2.22 Å) bonds per nm², for the two new faces together.", "The slab's two sides differ, so its energy and stress are their means, and any pair of numbers is in the order of the terminations.", "The slab is bare and stoichiometric. A learned potential (PET-OMat) chose its cut.", "The remaining notes are on the crystal's structure and ground state.", "The gap in r²SCAN+rVV10 is typically 20 to 30% too narrow, by our tests."], "caution": "Some of these results are doubtful; see the notes after them.", "values": {"mean_surface_energy_J_per_m2": null, "ionisation_energy_eV": null, "electron_affinity_eV": null}, "structure": {"cell": {"a": 5.7, "b": 5.774, "c": 6.051, "alpha": 61.62, "beta": 62.75, "gamma": 89.98}, "sites": [["Al", "1a", 0, 0, 0], ["P", "1a", 0.7588, 0.2481, 0.5092], ["Se", "1a", 0.1212, 0.1493, 0.2516], ["Se", "1a", 0.4078, 0.8826, 0.7619], ["Se", "1a", 0.6384, 0.5944, 0.2527], ["S", "1a", 0.8559, 0.345, 0.7494]], "relaxed_in": "r²SCAN+rVV10", "starting_structure": "a calculated one from the Open Quantum Materials Database", "slab": {"atoms": 42, "thickness_A": 21.3, "surface_cell": {"a": 6.06, "b": 8.11, "gamma": 88.9}}}, "ground_state": {"method": "r²SCAN+rVV10", "program": "dft", "energy_above_hull_meV_per_atom": 10, "magnetic_order": "none"}, "notes_on_the_results": {"notes": ["As cut, the slab has an electric field inside, from a polar cut or from charge that passes between its sides, and it wasn't relaxed. Another termination of this face needn't have one. Such a field tilts a slab's levels, and makes its energy depend on its thickness. So its figures are unreliable, and none is given as a value."], "on_the_method": {"known_error": "None applies, since it gives no value."}}, "run_times": {"this_property": ["The learned potential PET-OMat, first guess at the structure, which DFT may not use (6 atoms): 9 s on 4 vCPUs (Intel Xeon).", "The learned potential PET-OMat, screening and relaxations of candidate slabs, 6 runs (at most 128 atoms): from 61 s (1 face) to 2.6 min (12 faces) on 16 vCPUs, summing to 9.4 min.", "r²SCAN+rVV10 single point, 39 runs: from 6 s (12 atoms, 64 k-points) to 4.8 min (84 atoms, 36 k-points, cell with vacuum) on 16 vCPUs, summing to 38 min.", "r²SCAN+rVV10 single point, 7 runs: from 10 s (6 atoms, 96 k-points) to 16 s (12 atoms, 54 k-points) on 4 vCPUs (AMD EPYC), summing to 80 s.", "r²SCAN+rVV10 relaxation in a fixed cell, 6 runs (cell with vacuum): from 26 s (30 atoms, 6 k-points, 8 steps) to 64 s (48 atoms, 4 k-points, 8 steps) on 16 vCPUs (AMD EPYC), summing to 4.3 min.", "r²SCAN+rVV10 single point with band energies, 3 runs (cell with vacuum): from 68 s (42 atoms, 12 k-points, bands at 22 k-points) to 2.2 min (72 atoms, 9 k-points, bands at 20 k-points) on 16 vCPUs (AMD EPYC), summing to 4.7 min.", "r²SCAN+rVV10 single point with band energies, 2 runs (6 atoms, bands at 1 k-point): 8 s (48 k-points) and 10 s (4×4×4 k-mesh) on 4 vCPUs (AMD EPYC).", "HSE06 single point with band energies (6 atoms, 4×4×4 k-mesh, bands at 2 k-points): 15 s on 16 vCPUs (AMD EPYC).", "HSE06 single point, 3 runs (cell with vacuum): from 44 s (30 atoms, 4 k-points) to 87 s (48 atoms, 4 k-points) on 16 vCPUs (AMD EPYC), summing to 3.3 min.", "Together these used 16 vCPU-hours.", "These runs were for 12 cuts of its faces together."]}}